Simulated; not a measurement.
{"formula": "Ba2ZnB6O12", "space_group": "P-1", "property": "Seebeck coefficient against doping and temperature", "of": {"carriers": "holes"}, "method": {"name": "Boltzmann equation at a constant relaxation time, on r²SCAN's bands with spin–orbit coupling", "program": "The DFT code and BoltzTraP2 26.3.1", "known_error": "In our only tests with gaps over 1 eV in r²SCAN, on three oxides and TiCoSb, whose gaps reach 2.2 eV, it fell short of all 14 measured coefficients, typically by a third. Our checks add no k-points between the lines that a note describes, so a value can occasionally be off by several times what they show, above all where many bands cross near an edge, as in a supercell."}, "notes": ["Each mass is that of one parabolic band with as many holes and the same conductivity or Seebeck coefficient.", "While one sign of carrier conducts, the coefficient depends on how the relaxation time changes with energy, and not on its length. The second set of values has scattering in proportion to the density of states, which in doped crystals missed measurements by more, nearly always falling short, and sometimes had the wrong sign.", "The highest power factor is sought among the dopings of 10¹⁷ to 10²¹ per cm³ that give the coefficient the carriers' own sign, and leave the Fermi level within 0.5 eV of the gap.", "Doping only moves the Fermi level in the static crystal's bands, which is crude at 10²¹ per cm³. Phonon drag and polarons are left out, and whether the crystal can be so doped or so heated isn't calculated.", "The remaining notes are on the crystal's structure and ground state.", "The gap in r²SCAN is typically 20 to 30% too narrow, by our tests."], "caution": "Some of these results are doubtful; see the notes after them.", "structure": {"cell": {"a": 7.163, "b": 7.203, "c": 11.794, "alpha": 96.45, "beta": 94.33, "gamma": 119.74}, "sites": [["Ba", "2i", 0.1544, 0.3182, 0.4467], ["Ba", "2i", 0.2364, 0.4192, 0.7915], ["Zn", "2i", 0.3927, 0.8626, 0.086], ["B", "2i", 0.1226, 0.0488, 0.132], ["B", "2i", 0.1338, 0.8232, 0.8811], ["B", "2i", 0.2498, 0.4292, 0.1238], ["B", "2i", 0.2501, 0.9204, 0.3753], ["B", "2i", 0.3615, 0.8275, 0.6299], ["B", "2i", 0.4957, 0.2167, 0.6308], ["O", "2i", 0.0387, 0.3879, 0.1279], ["O", "2i", 0.0537, 0.8904, 0.3813], ["O", "2i", 0.0888, 0.9861, 0.8679], ["O", "2i", 0.1477, 0.8778, 0.1267], ["O", "2i", 0.1948, 0.6301, 0.6276], ["O", "2i", 0.2894, 0.2601, 0.1345], ["O", "2i", 0.2943, 0.7512, 0.3713], ["O", "2i", 0.3303, 0.0062, 0.6373], ["O", "2i", 0.3374, 0.86, 0.9054], ["O", "2i", 0.4127, 0.6174, 0.1072], ["O", "2i", 0.4266, 0.1296, 0.3756], ["O", "2i", 0.4612, 0.3799, 0.6265]], "relaxed_in": "r²SCAN", "starting_structure": "a measured one from the Crystallography Open Database"}, "values": {"net_doping_per_cm3": [1e+18, 1e+19, 1e+20, 1e+21], "seebeck_coefficient_microvolt_per_K": {"300 K": [661, 463, 264, 61], "600 K": [700, 501, 302, 94], "900 K": [721, 522, 323, 118]}, "seebeck_coefficient_with_scattering_by_density_of_states_microvolt_per_K": {"300 K": [652, 454, 255, 56], "600 K": [694, 495, 296, 90], "900 K": [714, 516, 317, 110]}, "seebeck_coefficient_by_axis_microvolt_per_K": {"best conducting": {"300 K": [664, 465, 266, 64], "600 K": [701, 502, 303, 94], "900 K": [721, 523, 323, 117]}, "second": {"300 K": [658, 460, 260, 58], "600 K": [698, 499, 300, 94], "900 K": [721, 522, 323, 119]}, "third": {"300 K": [600, 402, 205, 28], "600 K": [661, 463, 265, 69], "900 K": [710, 512, 314, 130]}}, "conductivity_over_relaxation_time_1e18_per_ohm_m_s": {"300 K": [0.0096, 0.095, 0.94, 7.6], "600 K": [0.0072, 0.072, 0.71, 5.6], "900 K": [0.0054, 0.054, 0.53, 4.2]}, "conductivity_over_relaxation_time_by_axis_1e18_per_ohm_m_s": {"best conducting": {"300 K": [0.015, 0.15, 1.5, 13], "600 K": [0.012, 0.12, 1.2, 9.3], "900 K": [0.0089, 0.088, 0.87, 7.0]}, "second": {"300 K": [0.013, 0.13, 1.3, 10], "600 K": [0.0098, 0.098, 0.96, 7.5], "900 K": [0.0073, 0.073, 0.71, 5.7]}, "third": {"300 K": [3.9e-05, 0.00039, 0.0035, 0.015], "600 K": [2e-05, 0.0002, 0.0019, 0.011], "900 K": [1.3e-05, 0.00013, 0.0012, 0.0089]}}, "fermi_level_below_the_valence_band_top_eV": {"300 K": [-0.15, -0.09, -0.03, 0.07], "600 K": [-0.34, -0.22, -0.1, 0.05], "900 K": [-0.55, -0.37, -0.19, 0.02]}, "conductivity_mass_in_electron_masses": {"300 K": [2.9, 3.0, 3.0, 3.7], "600 K": [3.9, 3.9, 4.0, 5.0], "900 K": [5.2, 5.2, 5.3, 6.7]}, "seebeck_mass_in_electron_masses": {"300 K": [3.7, 3.7, 3.5, 2.1], "600 K": [2.5, 2.5, 2.4, 1.7], "900 K": [1.9, 1.9, 1.9, 1.5]}, "highest_power_factor_over_relaxation_time_1e10_W_per_m_K2_s": {"300 K": 7.8, "600 K": 8.6, "900 K": 8.0}, "doping_at_that_power_factor_per_cm3": {"300 K": 3e+20, "600 K": 3e+20, "900 K": 4e+20}, "seebeck_coefficient_at_that_power_factor_microvolt_per_K": {"300 K": 183, "600 K": 197, "900 K": 198}, "gap_of_these_bands_eV": 4.84}, "ground_state": {"method": "r²SCAN", "program": "dft", "energy_above_hull_meV_per_atom": 11, "magnetic_order": "none"}, "notes_on_the_results": {"notes": ["The bands have a gap of 4.84 eV, against a gap of 4.84 eV without spin–orbit coupling.", "Within 0.3 eV of their top, the valence bands have maxima at a point near k = (0.33, −0.67, 0.28) (2 valleys), at the zone-boundary point k = (0.5, 0, −0.5) (one valley, 0.22 eV lower), at the zone-boundary point k = (0.5, −0.5, 0.5) (one valley, 0.23 eV lower) and at the zone-boundary point k = (0, 0.5, −0.5) (one valley, 0.24 eV lower). Here k is in the reciprocal axes of the conventional cell. Valleys with a barrier of under 15 meV between them count as one. Where two bands cross, the interpolation can make the crossing look like a valley.", "The sums count the calculated bands' states within 1.2 eV of the band edges, with BoltzTraP2's limit on the Fermi function's argument (fd._FD_XMAX) set to 60. For the second set, our script finds the mean squared velocity at each energy in bins of 0.005 meV, on up to eight randomly shifted k-meshes.", "BoltzTraP2 interpolated the bands from 626 k-points that symmetry leaves distinct, and misses further points near the edges by about 1 meV. The crystal's lattice planes lie up to 11.6 Å apart, so each k-point near a band edge was put on a line of 12 across the zone, at right angles to those planes. As a check, the sums were repeated with lines of half as many, and with a Fourier series that is smoother from one line to the next, each time with other random shifts. That changes the given tables of Seebeck coefficients and conductivities by 1% or less, with a coefficient's size taken as at least 86 μV/K and at most 500.", "The values without an axis are for grains of all orientations side by side. In so low a symmetry the axes are the conductivity's principal ones, which are found anew at each doping and temperature. It can conduct under 5% as well along the third as it does at best, so the coefficient there is of little use."]}, "run_times": {"this_property": ["r²SCAN+SOC single point with band energies, 4 runs (42 atoms, 24 k-points): from 32 s (bands at 7 k-points) to 2.3 min (bands at 107 k-points) on 16 vCPUs (AMD EPYC), summing to 6.4 min.", "r²SCAN+SOC single point with band energies, 3 runs (42 atoms, 24 k-points, bands at 135 k-points): 3.5 to 8.0 min each on 16 vCPUs (Intel Xeon), summing to 18 min.", "BoltzTraP2, band interpolation and Boltzmann transport, 3 runs (42 atoms, 15 bands): from 19 s (335 irreducible k-points) to 25 s (626 irreducible k-points) on 4 vCPUs (Intel Xeon), summing to 65 s.", "BoltzTraP2, band interpolation and search for valleys (42 atoms, 15 bands, 227 irreducible k-points): 2 s on 4 vCPUs (AMD EPYC).", "Together these used 6.7 vCPU-hours."]}}